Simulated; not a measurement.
{"formula": "AgZn2AlSe4", "space_group": "I-42m", "property": "point defect", "of": {"defect": "Mg on Al's site"}, "method": {"name": "r²SCAN supercell at one k-point, searched from several starting structures in PBEsol, corrected for its size, and set against HSE06's band edges", "program": "VASP 6.6.1, with our DFT code for the band edges and the permittivity, and pydefect 0.10.1 for the correction", "known_error": "Twenty-four acceptors' levels were 0.26 eV from measured ones on average, and mostly too deep; formation energies were 0.5 eV off for Schottky and Frenkel pairs, nearly all in halides, and a like calculation of neutral oxygen vacancies was 0.8 eV off."}, "notes": ["Charges from +1 to −1 were calculated, in a supercell of 48 atoms whose images lie 10.8 Å apart. There, at one mean-value k-point, away from Γ, VASP relaxed nine defect structures with PBEsol, and then, with r²SCAN, the best at each charge that the defect held. A relaxation stops, often at its first step in the second functional, once it is predicted to gain under 4 meV more in the first or 8 meV in the second, and that gain is counted. One that runs out of steps may have up to 50 meV left. The size correction (after Kumagai and Oba) uses a static permittivity of 9.0 to 9.3 by axis.", "The remaining notes are on the crystal's structure and ground state.", "r²SCAN puts Cu's and Ag's filled d levels too high, so such a compound's gap is typically 0.6 to 1.1 eV too narrow, and can close."], "caution": "Some of these results are doubtful; see the notes after them.", "structure": {"cell": {"a": 5.813, "c": 11.202}, "sites": [["Ag", "2a", 0, 0, 0], ["Zn", "4d", 0, 0.5, 0.25], ["Al", "2b", 0, 0, 0.5], ["Se", "8i", 0.2328, 0.2328, 0.3714]], "relaxed_in": "r²SCAN", "starting_structure": "a calculated one, made by putting other elements into a structure from the Materials Project or the Crystallography Open Database and relaxing it with the learned potential PET-OMat"}, "values": {"host_band_gap_eV": 2.21, "stable_charges": [0, -1], "transition_levels": [{"charges": "0/-1", "above_valence_band_eV": 0.15, "below_conduction_band_eV": 2.06, "kind": "probably a shallow acceptor"}], "formation_energy_with_fermi_level_at_valence_band_top_eV": {"+1": 1.3, "0": 1.26, "-1": 1.41}, "formation_energy_with_fermi_level_in_mid_gap_eV": 0.31, "growth_for_these_energies": {"favours_the_defect": "most", "chemical_potentials_from_elements_at_0_K_eV": {"Mg": -2.91, "Al": -2.7}, "in_equilibrium_with": ["the phases into which the crystal would decompose, in its place", "solid AgAlSe₂ from the Materials Project", "solid AgSe₂ (structure by analogy)", "solid MgSe from the Materials Project", "solid Ag₉AlSe₆ from the Materials Project"]}, "unpaired_electrons": {"0": 1, "-1": 0}}, "ground_state": {"method": "r²SCAN", "program": "our DFT code", "energy_above_hull_meV_per_atom": 10, "magnetic_order": "none"}, "notes_on_the_results": {"notes": ["Aligned by the mean electrostatic potential, HSE06's valence-band top lies 0.39 eV below r²SCAN's, and its conduction-band bottom 0.17 eV above r²SCAN's, whose gap is 1.65 eV with the supercell's settings. Unless it is said below, a deep level stays put while those edges move, so its depth changes by that edge's shift.", "No positive state was found to be stable in the gap (though the crossing (+1/0) lies only 0.03 eV inside the valence band). At a charge of 0 the hole has a wide orbital made of the band's own states, so that hole's energy is counted from the valence-band top, and moves with it from r²SCAN to HSE06.", "At a charge of −1, it has 4 Se at 2.51 Å, where Al had 4 Se at 2.40 Å. At a charge of 0, with one unpaired electron and 48% of the atoms' spin on four Se and two Ag, it has 4 Se at 2.50 to 2.55 Å, where Al had 4 Se at 2.40 Å.", "At a charge of +1 it or the atoms near it can rearrange, but the best such structure that was found misses being stable by 0.03 eV where it comes nearest: it has 4 Se at 2.43 to 2.61 Å, where Al had 4 Se at 2.40 Å, and lies 0.5 Å off the site, and 2 Se atoms have moved 0.7 to 0.8 Å off their sites, and two Se have formed a bond of 2.48 Å.", "These energies put the crystal 10 meV per atom above its competing phases of other formulas, which is within the functional's error, so it is taken as level with them, which narrows the chemical potentials' range or fixes them.", "These further numbers aren't settled. At a charge of 0 the search for a trapped hole found one that is bound by 0.46 eV, but only 22% of it lies on its leading atom. The distortion that traps the hole costs 0.29 eV, so that its light would peak at 1.46 eV.", "With the Fermi level less than 0.80 eV below the conduction-band bottom its energy is below zero, so it would form until it had pushed the Fermi level back.", "The level (0/−1) is probably shallow, since nearly all of its depth is the correction for the cell's size. Only the nearest neighbours are listed, so longer bonds may be left out."]}, "run_times": {"this_property": ["Our DFT code, r²SCAN single point (8 atoms, 75 k-points): 8 s on 4 vCPUs (Intel Xeon Platinum 8488C).", "Our DFT code, HSE06 single point with band energies (8 atoms, 75 k-points, bands at 3 k-points): 44 s on 16 vCPUs (Intel Xeon).", "Our DFT code, r²SCAN single point with band energies (8 atoms, 5×5×5 k-mesh, bands at 4 k-points): 10 s on 4 vCPUs (Intel Xeon).", "Our DFT code, r²SCAN DFPT Γ-point phonons, permittivity and Born charges with their ground state (8 atoms, 75 k-points, 7×7×7 k-mesh for the density and further k-points of its own for the field's response): 45 s on 16 vCPUs (AMD EPYC).", "pydefect, finite-size charge corrections, 11 runs: 2 to 3 s each on 4 vCPUs (AMD EPYC), summing to 23 s.", "Its runs, timed or not, include those on the perfect crystal, and any on an element, but not those behind its hull of competing phases."]}}